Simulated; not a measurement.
{"formula": "Na3BaSr2Sb3", "space_group": "Amm2", "property": "phonon spectrum", "method": {"name": "harmonic phonons by finite displacements in r²SCAN+rVV10", "program": "The DFT code for the forces and phonopy 4.13 for the interpolation, with our own scripts for the force constants and sums", "known_error": "In our tests of r²SCAN on insulators without moments, the highest optical frequency at Γ, without any longitudinal shift, was typically 1.3% from the measured one (91 crystals) and the entropy at 298 K 1.2% (62), with nine in ten within about 6 and 4%, but one soft polar mode was 30% too low."}, "notes": ["The force constants are from frozen waves at 6 distinct wavevectors, on a superlattice that is at least 9 Å across.", "The LO–TO splitting is from Born charges and ε∞ found by perturbation theory with r²SCAN.", "On a superlattice under 10 Å across the displacements may be off by 5% or more, since it has few of the long waves on which they rest.", "The sums over the modes are given whether or not the crystal survives to each temperature, and leave out anharmonicity and thermal expansion.", "An instability between the calculated wavevectors could be missed, as could a weak one to a uniform strain.", "The Debye temperature is that of a Debye spectrum with the same mean frequency, and can lie far from the usual one, which rests on the sound waves.", "The dispersion's lines are in the reciprocal axes of the conventional cell, and run from Γ up to the wave that doubles the primitive cell. A point with * is interpolated, which is least sure for the lowest branches, and can make a real mode imaginary. At ζ = 0 the longitudinal modes have their shift for that direction. On a superlattice under 10 Å across, a low mode with * can be off by half or more, as one was in our test of HfVGe.", "Wavevectors q are in the reciprocal axes of the conventional cell. After ≡ comes the shortest equivalent one.", "The values leave out spin–orbit coupling.", "The remaining notes are on the crystal's structure and ground state.", "The gap in r²SCAN+rVV10 is typically 20 to 30% too narrow, by our tests.", "With spin–orbit coupling a gap in r²SCAN+rVV10 is usually too narrow, so it needn't be nearer the real one than the gap without."], "structure": {"cell": {"a": 4.913, "b": 14.52, "c": 8.222}, "sites": [["Na", "2a", 0, 0, 0], ["Na", "4d", 0, 0.1205, 0.3606], ["Ba", "2b", 0.5, 0, 0.6646], ["Sr", "4e", 0.5, 0.2083, 0.0353], ["Sb", "2b", 0.5, 0, 0.2338], ["Sb", "4d", 0, 0.1714, 0.7443]], "relaxed_in": "r²SCAN+rVV10", "starting_structure": "a calculated one from the Open Quantum Materials Database"}, "values": {"has_imaginary_modes": false, "highest_frequency_cm-1": 199, "optical_frequencies_at_gamma_cm-1": [74, 78, 80, 81, 84, 87, 87, 93, 96, 101, 104, 105, 106, 110, 111, 148, 153, 155, 159, 162, 164, 170, 182, 195], "frequencies_at_zone_boundary_cm-1": {"q = (0, 1/2, 1/2)": [40, 49, 53, 57, 62, 73, 76, 76, 82, 89, 95, 97, 103, 104, 106, 108, 113, 123, 140, 156, 157, 162, 165, 174, 178, 182, 198], "q = (0, 0, 1) ≡ (0, 1, 0)": [42, 50, 50, 55, 64, 71, 75, 77, 88, 88, 90, 96, 101, 104, 107, 107, 116, 126, 149, 153, 157, 158, 161, 171, 182, 184, 199], "q = (1/2, 1/2, 1/2)": [43, 66, 71, 73, 74, 76, 80, 82, 85, 89, 93, 95, 95, 100, 106, 108, 113, 115, 136, 153, 162, 162, 167, 169, 173, 188, 193], "q = (1/2, 0, 1) ≡ (1/2, 1, 0)": [51, 69, 69, 70, 73, 73, 76, 82, 87, 87, 94, 94, 97, 99, 108, 108, 111, 117, 142, 150, 159, 161, 165, 172, 176, 191, 193], "q = (1/2, 0, 0)": [66, 68, 73, 74, 74, 78, 81, 82, 84, 85, 90, 93, 96, 97, 99, 111, 116, 120, 134, 147, 154, 166, 166, 169, 174, 185, 196]}, "dispersion_cm-1": {"(ζ, 0, 0)": {"ζ = 0": [0, 0, 0, 74, 78, 81, 81, 84, 87, 87, 93, 96, 101, 104, 105, 106, 111, 144, 148, 153, 155, 159, 163, 164, 170, 189, 195], "ζ = 1/4*": [41, 42, 63, 74, 77, 79, 82, 85, 88, 90, 92, 92, 96, 98, 100, 100, 114, 137, 142, 150, 156, 162, 164, 167, 173, 186, 196], "ζ = 1/2": [66, 68, 73, 74, 74, 78, 81, 82, 84, 85, 90, 93, 96, 97, 99, 111, 116, 120, 134, 147, 154, 166, 166, 169, 174, 185, 196]}, "(0, ζ, 0)": {"ζ = 0": [0, 0, 0, 74, 78, 80, 83, 84, 87, 87, 93, 98, 101, 104, 106, 110, 111, 124, 151, 153, 155, 160, 162, 170, 178, 183, 195], "ζ = 1/2*": [24, 29, 40, 65, 70, 74, 77, 83, 88, 92, 95, 96, 101, 102, 106, 109, 114, 124, 150, 153, 157, 159, 162, 170, 180, 182, 197], "ζ = 1": [42, 50, 50, 55, 64, 71, 75, 77, 88, 88, 90, 96, 101, 104, 107, 107, 116, 126, 149, 153, 157, 158, 161, 171, 182, 184, 199]}, "(0, 0, ζ)": {"ζ = 0": [0, 0, 0, 75, 78, 80, 81, 85, 87, 87, 96, 100, 101, 105, 105, 110, 111, 120, 148, 155, 159, 162, 164, 167, 175, 183, 195], "ζ = 1/2*": [40, 46, 47, 62, 67, 67, 72, 85, 88, 88, 93, 97, 98, 102, 105, 110, 118, 121, 140, 157, 160, 160, 162, 173, 180, 182, 198], "ζ = 1": [42, 50, 50, 55, 64, 71, 75, 77, 88, 88, 90, 96, 101, 104, 107, 107, 116, 126, 149, 153, 157, 158, 161, 171, 182, 184, 199]}}, "density_of_states": {"bin_width_cm-1": 10, "percent_of_modes": [0, 0, 0, 1, 3, 3, 7, 9, 10, 15, 9, 6, 1, 2, 3, 7, 10, 5, 4, 4]}, "mean_frequency_cm-1": 113, "mean_frequency_by_element_cm-1": {"Na": 158, "Ba": 79, "Sr": 96, "Sb": 90}, "debye_temperature_of_the_mean_frequency_K": 216, "widest_gap_cm-1": 0, "zero_point_energy_meV_per_atom": 21.0, "vibrational_free_energy_meV_per_atom": {"50 K": 20, "100 K": 14, "200 K": -13, "298 K": -52, "600 K": -215, "1000 K": -491}, "vibrational_entropy_J_per_K_mol_atoms": {"50 K": 6.5, "100 K": 17.7, "200 K": 33.0, "298 K": 42.5, "600 K": 59.7, "1000 K": 72.4}, "isochoric_heat_capacity_J_per_K_mol_atoms": {"50 K": 11.9, "100 K": 19.8, "200 K": 23.5, "298 K": 24.3, "600 K": 24.8, "1000 K": 24.9}, "isochoric_specific_heat_at_298_K_J_per_g_K": 0.292, "mean_on_site_force_constant_N_per_m": {"Na": 35, "Ba": 57, "Sr": 51, "Sb": 64}, "rms_displacement_along_one_axis_at_298_K_Å": {"Na": 0.135, "Ba": 0.112, "Sr": 0.114, "Sb": 0.105}, "rms_displacement_along_one_axis_at_0_K_Å": {"Na": 0.071, "Ba": 0.042, "Sr": 0.047, "Sb": 0.042}, "rms_displacement_by_axis_at_298_K_Å": {"Na": {"a": 0.132, "b": 0.136, "c": 0.137}, "Ba": {"a": 0.106, "b": 0.105, "c": 0.124}, "Sr": {"a": 0.114, "b": 0.117, "c": 0.111}, "Sb": {"a": 0.099, "b": 0.106, "c": 0.11}}}, "ground_state": {"method": "r²SCAN+rVV10", "program": "dft", "energy_above_hull_meV_per_atom": 1, "magnetic_order": "none"}, "notes_on_the_results": {"notes": ["The optical frequencies at Γ are without the shift of the longitudinal modes, which takes none above the highest.", "The zone's boundary is listed only where a wave doubles the cell. The softest mode there has 39% of its kinetic energy on Ba, 38% on Sb and 19% on Sr. Ba moves furthest.", "The spectrum has no gap wider than 6 cm⁻¹."]}, "run_times": {"this_property": ["r²SCAN+rVV10 single point (9 atoms, 96 k-points): 36 s on 4 vCPUs (Intel Xeon).", "r²SCAN+rVV10 single point, 76 runs: from 11 s to 45 s (both of those: 18 atoms, 48 k-points) on 16 vCPUs, summing to 31 min.", "r²SCAN DFPT permittivity and Born charges with their ground state (9 atoms, 96 k-points, 324-point k-mesh for the density and further k-points of its own for the field's response): 2.4 min on 16 vCPUs (Intel Xeon).", "phonopy, phonon spectrum and thermal properties from given force constants (9 atoms): 3 s on 4 vCPUs (AMD EPYC).", "phonopy, phonon density of states from given force constants (9 atoms): 2 s on 4 vCPUs (AMD EPYC).", "phonopy, phonon dispersion from given force constants (9 atoms): 2 s on 4 vCPUs (AMD EPYC).", "Together these used 9.1 vCPU-hours."]}}